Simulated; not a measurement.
{"formula": "Ba2LaRuO6", "space_group": "R-3", "property": "altermagnetism and spin splitting", "method": {"name": "r²SCAN", "program": "dft", "known_error": "Its classing of a given order agreed with a second analysis for all 137 antiferromagnets in our tests, so it is as sure as the calculated order and structure."}, "notes": ["These values belong to the calculated collinear order, which may well not be the real one, and another order would have others.", "The remaining notes are on the crystal's structure and ground state.", "A measured crystal that otherwise matches it is reported with a distortion to a lower symmetry, which the calculated one lacks.", "r²SCAN can choose the wrong magnetic order, or give one to a crystal that really has none."], "caution": "The crystal's structure or ground state is in some doubt; see the notes after the results.", "values": {"is_altermagnet": false, "largest_spin_moment_within_a_sphere_μB": 1.61}, "measured": ["Measured on Ba2LaRuO6 (P-1): ordered moment 1.96 μB (powder, for Ru, neutron diffraction)."], "structure": {"cell": {"a": 6.085, "c": 14.678}, "sites": [["Ba", "6c", 0, 0, 0.2519], ["La", "3a", 0, 0, 0], ["Ru", "3b", 0, 0, 0.5], ["O", "18f", 0.0334, 0.4721, 0.2434]], "relaxed_in": "r²SCAN", "starting_structure": "a calculated one from the Materials Project"}, "ground_state": {"method": "r²SCAN", "program": "dft", "energy_above_hull_meV_per_atom": 0, "magnetic_order": "antiferromagnetic"}, "notes_on_the_results": {"notes": ["In the calculated order, spins are opposed in 2/3 of the Ru–Ru pairs at 6.02 Å and in 2/3 at 6.09 Å. The real crystal's pattern can be another.", "It isn't an altermagnet, since a translation takes one spin's atoms to the other's, which makes the two spins' bands the same at every k-point. None of the orders that were searched is one.", "The remaining notes are on the crystal's structure and ground state.", "Without a U, the gap in r²SCAN of a compound with moments on an open d shell can be several times too narrow.", "The ground state leaves out spin–orbit coupling, which is strong on Ru, and can change or remove the moments, and with them the order and any gap."]}}